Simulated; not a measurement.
{"formula": "Ir3Si", "space_group": "I4/mcm", "property": "core-level shift in X-ray photoemission", "of": {"line": "Si 2p", "reference": "silicon, in space group 227"}, "method": {"name": "r²SCAN without spin–orbit coupling, with a core electron lifted to the Fermi level on one atom in a supercell of 64 atoms, and the valence electrons relaxed (ΔSCF). Our own script subtracts the reference crystal's result", "program": "VASP 6.6.1, with our DFT code and pydefect 0.10.1 for a charged supercell's images", "known_error": "In our tests on 43 lines of metals it missed the measured shifts by 0.3 eV on average, and Pd's and Pt's in intermetallics were about 0.6 too high."}, "notes": ["The reference is counted from its valence band's top, so the shift is higher than it would be from its Fermi level, by up to its gap. The reference's hole is corrected for its periodic images, and that is subtracted with it.", "A positive shift is a higher binding energy than the reference's. The initial-state part is from the level's depth in the ground state, and the screening part is positive where the hole is screened less well than in the reference. Satellites, vibrations and surfaces are left out.", "The level's depth is from the crystal's own cell, and the screening part from two runs of the supercell with the same settings, with the hole and without. There the hole's atom is a species of its own, and the others may have softer PAW files.", "The reference was calculated at its measured structure."], "values": {"binding_energy_from_the_fermi_level_eV": 99.81, "binding_energy_shift_eV": 1.02, "initial_state_part_eV": 1.07, "screening_part_eV": -0.05, "counted_from": "the Fermi level", "reference_counted_from": "the valence band's top"}, "structure": {"cell": {"a": 5.244, "c": 7.978}, "sites": [["Ir", "4a", 0, 0, 0.25], ["Ir", "8h", 0.184, 0.684, 0], ["Si", "4b", 0, 0.5, 0.25]], "relaxed_in": "r²SCAN", "starting_structure": "a calculated one from the Materials Project"}, "ground_state": {"method": "r²SCAN", "program": "our DFT code", "energy_above_hull_meV_per_atom": 29, "magnetic_order": "none"}, "run_times": {"this_property": ["Our DFT code, r²SCAN DFPT permittivity and Born charges with their ground state (2 atoms, 9×9×9 k-mesh, 10×10×10 k-mesh for the field's response in a reduced basis): 9 s on 4 vCPUs (Intel Xeon).", "pydefect, image-charge correction: 2 s on 4 vCPUs (AMD EPYC).", "Its runs, timed or not, include those on its reference."]}}